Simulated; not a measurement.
{"formula": "Ag2ZnBr2Cl2", "space_group": "Pmn2_1", "property": "orbital make-up of the electronic states", "method": {"name": "r²SCAN+rVV10, with Löwdin's projections of the states", "program": "our DFT code", "known_error": "In our tests on 61 crystals, our DFT code and VASP agreed within 0.05 eV on a centre and 1 point on a share nine times in ten, but another choice of orbitals often changes a share by 10 to 60% of itself, and typically moves a centre by 0.1 eV, or by 0.3 for an early metal's d and 0.7 for a metal's p."}, "notes": ["Our DFT code projects the states on free atoms' orbitals, made orthogonal by Löwdin's method, and our own script averages over energy, so counts and shares are approximate.", "A shell's centre is the mean energy of the middle 80% of its filled states, over all its element's atoms, and its marks are the means around their 10% and 90% points. Its count includes its share of the bonds, so a formally empty shell has one too.", "In our tests against measurement (in arXiv:1505.05245 and arXiv:2007.11150), r²SCAN put the d states of Zn and Cd 1.6 to 3.2 eV too high.", "Energies are from the valence-band top, and states are counted down to −12 eV, or −17 for Zn 3d, Br 4p and Cl 3p. A shell may have gaps between its marks, so its centre is a mean and needn't be a level. Weight in a distant band can pull a mark far out, and the centre too.", "The shares of the highest filled and the lowest empty state are means over any states that are degenerate with them. Those within 0.3 eV can differ, since a flatter band nearby can outweigh that state.", "These states are calculated without spin–orbit coupling, which would split Br 4p.", "The remaining notes are on the crystal's structure and ground state.", "r²SCAN+rVV10 puts Cu's and Ag's filled d levels too high, so such a compound's gap is typically 1 to 2 eV too narrow, and can close."], "caution": "Some of these results are doubtful; see the notes after them.", "values": {"filled_shells": {"Ag 4d": {"electrons_per_atom": 9.9, "centre_eV": -1.89, "lower_mark_eV": -3.4, "upper_mark_eV": -0.4}, "Zn 3d": {"electrons_per_atom": 10.0, "centre_eV": -5.92, "lower_mark_eV": -6.1, "upper_mark_eV": -4.7}, "Br 4p": {"electrons_per_atom": 5.6, "centre_eV": -2.2, "lower_mark_eV": -4.2, "upper_mark_eV": -0.3}, "Cl 3p": {"electrons_per_atom": 5.6, "centre_eV": -2.67, "lower_mark_eV": -4.7, "upper_mark_eV": -0.6}}, "shares_within_0.3_eV_of_the_valence_band_top_percent": {"Ag 4d": 44, "Br 4p": 33, "Cl 3p": 21, "Zn 3d": 1, "the rest": 1}, "shares_within_0.3_eV_of_the_conduction_band_bottom_percent": {"Br 4p": 6, "Cl 3p": 6, "Ag 4d": 2, "the rest": 86}, "shares_of_the_highest_filled_state_percent": {"Ag 4d": 40, "Cl 3p": 37, "Br 4p": 21, "Zn 3d": 1}, "shares_of_the_lowest_empty_state_percent": {"Cl 3p": 4, "Br 4p": 4, "Ag 4d": 2, "the rest": 89}}, "structure": {"cell": {"a": 7.644, "b": 7.388, "c": 6.434}, "sites": [["Ag", "4b", 0.206, 0.1922, 0], ["Zn", "2a", 0, 0.6855, 0.0197], ["Br", "4b", 0.2632, 0.8414, 0.9181], ["Cl", "2a", 0, 0.4219, 0.8362], ["Cl", "2a", 0, 0.6468, 0.3659]], "relaxed_in": "r²SCAN+rVV10", "starting_structure": "a calculated one, made by putting other elements into a structure from the Materials Project or the Crystallography Open Database and relaxing it with the learned potential PET-OMat"}, "ground_state": {"method": "r²SCAN+rVV10", "program": "our DFT code", "energy_above_hull_meV_per_atom": 54, "magnetic_order": "none"}, "notes_on_the_results": {"notes": ["The rest of the states lies in shells that aren't named, such as most elements' outer s, or in no orbital, as between the atoms. At the conduction-band bottom it is so large that the named shells are a poor description. Most metals' empty p shells aren't projected on, so their neighbours' counts and shares take in part of that weight.", "The remaining notes are on the crystal's structure and ground state.", "The crystal's relaxation moved far from the starting structure."]}, "run_times": {"this_property": ["Our DFT code, r²SCAN+rVV10 single point with density of states (14 atoms, 4×4×4 k-mesh, 576-point k-mesh for the density of states): 1.9 min on 16 vCPUs (Intel Xeon)."]}}